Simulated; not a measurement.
{"formula": "CsLi2BS3", "space_group": "Pnma", "property": "infrared spectrum", "method": {"name": "r²SCAN, from the harmonic vibrations at Γ and the Born charges", "program": "dft", "known_error": "In our tests of r²SCAN on 200 measured infrared and Raman lines of 41 crystals, half of the frequencies were within 1.6% and nine in ten within 7%, soft ones worst, but no intensity was compared with a measurement."}, "notes": ["By symmetry, the optical modes are 12Ag + 9B1g + 12B2g + 9B3g, seen in Raman spectra alone; 11B1u + 8B2u + 11B3u, seen in infrared spectra alone; and 9Au, seen in neither.", "Only a few kinds of bond are examined in naming a mode's motion, so it may also stretch others.", "The lines are at their harmonic, transverse frequencies. Stability away from Γ wasn't calculated. Intensities are areas, averaged over directions and for a mole of the formula as it's written. A relative one has the largest as 100, and is null where symmetry forbids the line. Brackets give the direction of the field that is absorbed. Only the main shares of the kinetic energy are given.", "The remaining notes are on the crystal's structure and ground state.", "The gap in r²SCAN is typically 20 to 30% too narrow, by our tests."], "structure": {"cell": {"a": 10.023, "b": 8.005, "c": 8.074}, "sites": [["Cs", "4c", 0.0053, 0.25, 0.0578], ["Li", "8d", 0.1319, 0.038, 0.5356], ["B", "4c", 0.3316, 0.25, 0.846], ["S", "4c", 0.4596, 0.25, 0.0106], ["S", "8d", 0.23, 0.549, 0.2749]], "relaxed_in": "r²SCAN", "starting_structure": "a measured one from the Crystallography Open Database"}, "values": {"infrared_active_lines": 30, "strongest_line_cm-1": 862, "its_intensity_km_per_mol": 748, "total_intensity_km_per_mol": 2586, "highest_polar_longitudinal_frequency_cm-1": 900, "lines": [{"frequency_cm-1": 32, "symmetry": "Au", "relative_intensity": null, "raman_active": false, "kinetic_energy": "Cs 98%"}, {"frequency_cm-1": 37, "symmetry": "Ag", "relative_intensity": null, "raman_active": true, "kinetic_energy": "Cs 96%"}, {"frequency_cm-1": 38, "symmetry": "B2g", "relative_intensity": null, "raman_active": true, "kinetic_energy": "Cs 98%"}, {"frequency_cm-1": 45, "symmetry": "B2u (∥ b)", "relative_intensity": 3, "raman_active": false, "kinetic_energy": "Cs 46%, S 43%"}, {"frequency_cm-1": 47, "symmetry": "B2g", "relative_intensity": null, "raman_active": true, "kinetic_energy": "Cs 97%"}, {"frequency_cm-1": 48, "symmetry": "Ag", "relative_intensity": null, "raman_active": true, "kinetic_energy": "Cs 97%"}, {"frequency_cm-1": 49, "symmetry": "B1u (∥ c)", "relative_intensity": 0, "raman_active": false, "kinetic_energy": "Cs 83%, S 15%"}, {"frequency_cm-1": 52, "symmetry": "B1g", "relative_intensity": null, "raman_active": true, "kinetic_energy": "S 89%", "motion": "turns BS₃ groups"}, {"frequency_cm-1": 53, "symmetry": "B3u (∥ a)", "relative_intensity": 0, "raman_active": false, "kinetic_energy": "Cs 99%"}, {"frequency_cm-1": 55, "symmetry": "Au", "relative_intensity": null, "raman_active": false, "kinetic_energy": "S 90%", "motion": "turns BS₃ groups"}, {"frequency_cm-1": 56, "symmetry": "Ag", "relative_intensity": null, "raman_active": true, "kinetic_energy": "S 87%", "motion": "shifts BS₃ groups"}, {"frequency_cm-1": 59, "symmetry": "B3g", "relative_intensity": null, "raman_active": true, "kinetic_energy": "Cs 97%"}, {"frequency_cm-1": 60, "symmetry": "B1u (∥ c)", "relative_intensity": 0, "raman_active": false, "kinetic_energy": "S 79%, Cs 16%"}, {"frequency_cm-1": 61, "symmetry": "B3u (∥ a)", "relative_intensity": 4, "raman_active": false, "kinetic_energy": "Cs 47%, S 43%"}, {"frequency_cm-1": 62, "symmetry": "B1g", "relative_intensity": null, "raman_active": true, "kinetic_energy": "Cs 93%"}, {"frequency_cm-1": 75, "symmetry": "B1u (∥ c)", "relative_intensity": 5, "raman_active": false, "kinetic_energy": "Cs 48%, S 43%"}, {"frequency_cm-1": 81, "symmetry": "Au", "relative_intensity": null, "raman_active": false, "kinetic_energy": "S 86%", "motion": "shifts BS₃ groups"}, {"frequency_cm-1": 91, "symmetry": "B1g", "relative_intensity": null, "raman_active": true, "kinetic_energy": "S 89%"}, {"frequency_cm-1": 92, "symmetry": "B3g", "relative_intensity": null, "raman_active": true, "kinetic_energy": "S 97%", "motion": "turns BS₃ groups"}, {"frequency_cm-1": 95, "symmetry": "B2u (∥ b)", "relative_intensity": 0, "raman_active": false, "kinetic_energy": "S 98%", "motion": "turns BS₃ groups"}, {"frequency_cm-1": 102, "symmetry": "Au", "relative_intensity": null, "raman_active": false, "kinetic_energy": "S 81%, Li 19%", "motion": "turns BS₃ groups"}, {"frequency_cm-1": 107, "symmetry": "B3g", "relative_intensity": null, "raman_active": true, "kinetic_energy": "S 86%", "motion": "shifts BS₃ groups"}, {"frequency_cm-1": 108, "symmetry": "B2g", "relative_intensity": null, "raman_active": true, "kinetic_energy": "S 92%", "motion": "turns BS₃ groups"}, {"frequency_cm-1": 108, "symmetry": "Ag", "relative_intensity": null, "raman_active": true, "kinetic_energy": "S 80%", "motion": "shifts BS₃ groups"}, {"frequency_cm-1": 110, "symmetry": "B3u (∥ a)", "relative_intensity": 3, "raman_active": false, "kinetic_energy": "S 93%", "motion": "turns BS₃ groups"}, {"frequency_cm-1": 116, "symmetry": "B2g", "relative_intensity": null, "raman_active": true, "kinetic_energy": "S 86%", "motion": "shifts BS₃ groups"}, {"frequency_cm-1": 121, "symmetry": "Ag", "relative_intensity": null, "raman_active": true, "kinetic_energy": "S 88%", "motion": "turns BS₃ groups"}, {"frequency_cm-1": 137, "symmetry": "B1u (∥ c)", "relative_intensity": 0, "raman_active": false, "kinetic_energy": "S 85%"}, {"frequency_cm-1": 147, "symmetry": "B2u (∥ b)", "relative_intensity": 3, "raman_active": false, "kinetic_energy": "S 75%, Li 25%", "motion": "turns BS₃ groups"}, {"frequency_cm-1": 151, "symmetry": "B3u (∥ a)", "relative_intensity": 0, "raman_active": false, "kinetic_energy": "S 89%", "motion": "shifts BS₃ groups"}, {"frequency_cm-1": 157, "symmetry": "B1g", "relative_intensity": null, "raman_active": true, "kinetic_energy": "S 76%, Li 15%"}, {"frequency_cm-1": 168, "symmetry": "B3g", "relative_intensity": null, "raman_active": true, "kinetic_energy": "S 88%", "motion": "turns BS₃ groups"}, {"frequency_cm-1": 171, "symmetry": "B2g", "relative_intensity": null, "raman_active": true, "kinetic_energy": "S 86%", "motion": "shifts BS₃ groups"}, {"frequency_cm-1": 239, "symmetry": "Au", "relative_intensity": null, "raman_active": false, "kinetic_energy": "Li 52%, S 44%"}, {"frequency_cm-1": 246, "symmetry": "Ag", "relative_intensity": null, "raman_active": true, "kinetic_energy": "S 68%, Li 25%", "motion": "bends BS₃ groups"}, {"frequency_cm-1": 247, "symmetry": "B2u (∥ b)", "relative_intensity": 5, "raman_active": false, "kinetic_energy": "S 59%, Li 36%", "motion": "bends BS₃ groups"}, {"frequency_cm-1": 256, "symmetry": "B1u (∥ c)", "relative_intensity": 3, "raman_active": false, "kinetic_energy": "S 68%, Li 24%", "motion": "bends BS₃ groups"}, {"frequency_cm-1": 261, "symmetry": "B2g", "relative_intensity": null, "raman_active": true, "kinetic_energy": "S 76%, Li 21%", "motion": "bends BS₃ groups"}, {"frequency_cm-1": 268, "symmetry": "B3g", "relative_intensity": null, "raman_active": true, "kinetic_energy": "Li 98%"}, {"frequency_cm-1": 272, "symmetry": "B1g", "relative_intensity": null, "raman_active": true, "kinetic_energy": "Li 54%, S 46%"}, {"frequency_cm-1": 279, "symmetry": "B3u (∥ a)", "relative_intensity": 6, "raman_active": false, "kinetic_energy": "Li 47%, S 46%"}, {"frequency_cm-1": 284, "symmetry": "B1g", "relative_intensity": null, "raman_active": true, "kinetic_energy": "Li 55%, S 44%"}, {"frequency_cm-1": 285, "symmetry": "B2u (∥ b)", "relative_intensity": 5, "raman_active": false, "kinetic_energy": "Li 73%, S 27%"}, {"frequency_cm-1": 289, "symmetry": "Au", "relative_intensity": null, "raman_active": false, "kinetic_energy": "Li 71%, S 28%"}, {"frequency_cm-1": 297, "symmetry": "B3u (∥ a)", "relative_intensity": 2, "raman_active": false, "kinetic_energy": "Li 50%, S 49%"}, {"frequency_cm-1": 299, "symmetry": "B1u (∥ c)", "relative_intensity": 2, "raman_active": false, "kinetic_energy": "Li 82%, S 18%"}, {"frequency_cm-1": 306, "symmetry": "B2g", "relative_intensity": null, "raman_active": true, "kinetic_energy": "Li 95%"}, {"frequency_cm-1": 317, "symmetry": "B3g", "relative_intensity": null, "raman_active": true, "kinetic_energy": "S 92%", "motion": "bends BS₃ groups"}, {"frequency_cm-1": 324, "symmetry": "Ag", "relative_intensity": null, "raman_active": true, "kinetic_energy": "Li 89%"}, {"frequency_cm-1": 337, "symmetry": "B3g", "relative_intensity": null, "raman_active": true, "kinetic_energy": "Li 92%"}, {"frequency_cm-1": 349, "symmetry": "B1g", "relative_intensity": null, "raman_active": true, "kinetic_energy": "Li 88%"}, {"frequency_cm-1": 360, "symmetry": "Au", "relative_intensity": null, "raman_active": false, "kinetic_energy": "Li 72%, S 28%"}, {"frequency_cm-1": 363, "symmetry": "B2u (∥ b)", "relative_intensity": 50, "raman_active": false, "kinetic_energy": "Li 81%, S 19%"}, {"frequency_cm-1": 363, "symmetry": "B2g", "relative_intensity": null, "raman_active": true, "kinetic_energy": "Li 77%, S 22%"}, {"frequency_cm-1": 364, "symmetry": "Ag", "relative_intensity": null, "raman_active": true, "kinetic_energy": "Li 67%, S 33%"}, {"frequency_cm-1": 386, "symmetry": "B3u (∥ a)", "relative_intensity": 36, "raman_active": false, "kinetic_energy": "Li 84%, S 15%"}, {"frequency_cm-1": 390, "symmetry": "B1u (∥ c)", "relative_intensity": 17, "raman_active": false, "kinetic_energy": "Li 90%"}, {"frequency_cm-1": 395, "symmetry": "B1u (∥ c)", "relative_intensity": 20, "raman_active": false, "kinetic_energy": "Li 54%, S 43%"}, {"frequency_cm-1": 402, "symmetry": "B3u (∥ a)", "relative_intensity": 0, "raman_active": false, "kinetic_energy": "Li 87%"}, {"frequency_cm-1": 408, "symmetry": "B2u (∥ b)", "relative_intensity": 0, "raman_active": false, "kinetic_energy": "Li 73%, S 27%"}, {"frequency_cm-1": 414, "symmetry": "Au", "relative_intensity": null, "raman_active": false, "kinetic_energy": "Li 74%, S 26%"}, {"frequency_cm-1": 423, "symmetry": "B2g", "relative_intensity": null, "raman_active": true, "kinetic_energy": "S 56%, Li 43%"}, {"frequency_cm-1": 425, "symmetry": "B3g", "relative_intensity": null, "raman_active": true, "kinetic_energy": "Li 90%"}, {"frequency_cm-1": 426, "symmetry": "Ag", "relative_intensity": null, "raman_active": true, "kinetic_energy": "Li 66%, S 32%"}, {"frequency_cm-1": 441, "symmetry": "B1g", "relative_intensity": null, "raman_active": true, "kinetic_energy": "Li 77%, S 23%"}, {"frequency_cm-1": 456, "symmetry": "B3u (∥ a)", "relative_intensity": 0, "raman_active": false, "kinetic_energy": "S 82%", "motion": "stretches B–S symmetrically"}, {"frequency_cm-1": 463, "symmetry": "Ag", "relative_intensity": null, "raman_active": true, "kinetic_energy": "S 70%, Li 29%", "motion": "stretches B–S symmetrically"}, {"frequency_cm-1": 468, "symmetry": "B1u (∥ c)", "relative_intensity": 6, "raman_active": false, "kinetic_energy": "S 71%, Li 16%", "motion": "stretches B–S symmetrically"}, {"frequency_cm-1": 471, "symmetry": "B2g", "relative_intensity": null, "raman_active": true, "kinetic_energy": "B 89%", "motion": "bends BS₃ groups"}, {"frequency_cm-1": 472, "symmetry": "B3u (∥ a)", "relative_intensity": 0, "raman_active": false, "kinetic_energy": "B 83%, S 15%", "motion": "bends BS₃ groups"}, {"frequency_cm-1": 473, "symmetry": "Ag", "relative_intensity": null, "raman_active": true, "kinetic_energy": "B 88%", "motion": "bends BS₃ groups"}, {"frequency_cm-1": 480, "symmetry": "B1u (∥ c)", "relative_intensity": 0, "raman_active": false, "kinetic_energy": "B 72%, S 17%", "motion": "bends BS₃ groups"}, {"frequency_cm-1": 484, "symmetry": "B2g", "relative_intensity": null, "raman_active": true, "kinetic_energy": "Li 53%, S 47%"}, {"frequency_cm-1": 795, "symmetry": "Ag", "relative_intensity": null, "raman_active": true, "kinetic_energy": "B 84%", "motion": "stretches B–S antisymmetrically"}, {"frequency_cm-1": 804, "symmetry": "B3u (∥ a)", "relative_intensity": 38, "raman_active": false, "kinetic_energy": "B 83%, S 16%", "motion": "stretches B–S antisymmetrically"}, {"frequency_cm-1": 805, "symmetry": "B2g", "relative_intensity": null, "raman_active": true, "kinetic_energy": "B 83%, S 16%", "motion": "stretches B–S antisymmetrically"}, {"frequency_cm-1": 815, "symmetry": "B1u (∥ c)", "relative_intensity": 35, "raman_active": false, "kinetic_energy": "B 83%, S 16%", "motion": "stretches B–S antisymmetrically"}, {"frequency_cm-1": 850, "symmetry": "B3g", "relative_intensity": null, "raman_active": true, "kinetic_energy": "B 85%, S 15%", "motion": "stretches B–S antisymmetrically"}, {"frequency_cm-1": 862, "symmetry": "B2u (∥ b)", "relative_intensity": 100, "raman_active": false, "kinetic_energy": "B 84%", "motion": "stretches B–S antisymmetrically"}, {"frequency_cm-1": 873, "symmetry": "B1g", "relative_intensity": null, "raman_active": true, "kinetic_energy": "B 84%, S 15%", "motion": "stretches B–S antisymmetrically"}, {"frequency_cm-1": 876, "symmetry": "Au", "relative_intensity": null, "raman_active": false, "kinetic_energy": "B 85%, S 15%", "motion": "stretches B–S antisymmetrically"}]}, "ground_state": {"method": "r²SCAN", "program": "dft", "energy_above_hull_meV_per_atom": 0, "magnetic_order": "none"}, "notes_on_the_results": {"notes": ["The Born charges, as means over directions and each element's atoms, are 1.36 for Cs, 0.96 for Li, 1.39 for B and −1.56 for S. A line's dipole needn't follow from the mean Born charges, since their principal values run from 0.56 to 1.29 for Li, from −0.34 to 2.45 for B and from −2.39 to −0.97 for S."]}, "run_times": {"this_property": ["r²SCAN DFPT Γ-point phonons, permittivity and Born charges with their ground state (28 atoms, 3×3×3 k-mesh, further k-points of its own for the field's response): 85 s on 16 vCPUs (Intel Xeon)."]}}